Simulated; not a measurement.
{"formula": "Co6Ge2B", "space_group": "Amm2", "property": "a calculation that gave no result", "of": {"calculation": "small strains"}, "method": {"name": "small strains, for the crystal as relaxed in r²SCAN", "program": "The DFT code for the ground state"}, "notes": ["The remaining notes are on the crystal's structure and ground state.", "r²SCAN puts the magnetic metals Cr, Fe and Co too low in energy beside many of their compounds, so one that has been made can seem unstable, most of all where that element is among its competing phases.", "r²SCAN can give a metal moments that are too large, or that the real one lacks, and can choose the wrong order."], "structure": {"cell": {"a": 2.784, "b": 11.089, "c": 6.23}, "sites": [["Co", "2a", 0, 0, 0], ["Co", "2b", 0.5, 0, 0.3575], ["Co", "4d", 0, 0.1171, 0.6361], ["Co", "4e", 0.5, 0.1836, 0.9554], ["Ge", "4d", 0, 0.1739, 0.2664], ["B", "2b", 0.5, 0, 0.7532]], "relaxed_in": "r²SCAN", "starting_structure": "a calculated one from the Open Quantum Materials Database"}, "ground_state": {"method": "r²SCAN", "program": "dft", "energy_above_hull_meV_per_atom": 84, "magnetic_order": "antiferromagnetic"}, "notes_on_the_results": {"notes": ["A strained cell's electrons did not reach self-consistency.", "The remaining notes are on the crystal's structure and ground state.", "The crystal's relaxation began in space group P-62m with 9 atoms in the primitive cell, and didn't keep that symmetry."]}, "run_times": {"this_calculation": ["r²SCAN relaxation in a fixed cell for the elastic constants, 5 runs (18 atoms, 1,134 k-points, spin-polarised): from 35 min (5 steps) to 64 min (9 steps) on 16 vCPUs (AMD EPYC), summing to 4.4 h.", "r²SCAN relaxation in a fixed cell for the elastic constants, with its SCF unconverged, 4 runs (18 atoms, 1,134 k-points, spin-polarised): from 22 min to 1.8 h (2 steps) on 16 vCPUs (AMD EPYC), summing to 4.6 h.", "Together these used 144 vCPU-hours."]}}